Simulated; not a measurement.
{"formula": "LuTiO3", "space_group": "Pnma", "property": "surface energy and band edges", "of": {"face": "(1 0 0)", "termination": "2 O, with Lu at 0.63 Å beneath it as cut"}, "method": {"name": "r²SCAN+U (U = 1.4 eV on Ti) on a slab, with HSE06 for the band edges that are marked so", "program": "dft", "known_error": "Magnets with a gap are untested, and on ten faces of other crystals ionisation energies were on average 0.8 eV too low in r²SCAN and 0.4 eV off in HSE06, and up to 1.7 and 1.1 too low. No slab in those tests had a U."}, "notes": ["The slab was started in the crystal's magnetic order, and no other was tried at the face.", "The band edges are the crystal's own, and leave out the face's states in the gap.", "The moments are sizes, for each element's outermost atoms, however deep those lie. Each is within a sphere whose radius is about 0.4 of its atom's shortest bond, so a change in that bond at the face changes the value by that alone.", "The cut breaks 15.0 Lu–O (2.27 to 2.47 Å) and 10.0 Ti–O (2.09 Å) bonds per nm², for the two new faces together.", "The slab is bare and stoichiometric. A learned potential (PET-OMat) chose its cut and starting positions, from which r²SCAN+U relaxed it, with its middle held. A reconstruction may have been missed.", "The remaining notes are on the crystal's structure and ground state.", "r²SCAN+U can choose the wrong magnetic order, or give one to a crystal that really has none.", "A U can give moments to a compound with one d electron that really has none, as it does the metal SrVO₃, and VO₂, whose ions really pair."], "caution": "Some of these results are doubtful; see the notes after them.", "values": {"surface_energy_J_per_m2": 1.42, "ionisation_energy_eV": 3.52, "electron_affinity_eV": 2.26, "ionisation_energy_hse06_eV": 3.87, "electron_affinity_hse06_eV": 1.62, "gap_at_face_eV": 1.01, "empty_surface_states_below_conduction_bottom_eV": 0.26, "tensile_surface_stress_averaged_over_directions_N_per_m": 1.2, "outer_atoms_move_out_from_slab_middle_A": {"O": -0.2}, "moment_within_spheres_of_topmost_atoms_μB": {"Ti": 0.55}, "their_moment_within_spheres_in_the_crystal_μB": {"Ti": 0.68}}, "structure": {"cell": {"a": 5.66, "b": 7.578, "c": 5.261}, "sites": [["Lu", "4c", 0.0759, 0.25, 0.4753], ["Ti", "4a", 0, 0, 0], ["O", "4c", 0.4475, 0.25, 0.6358], ["O", "8d", 0.1865, 0.5633, 0.6878]], "relaxed_in": "r²SCAN+U (U = 1.4 eV on Ti)", "starting_structure": "a calculated one from the Open Quantum Materials Database", "slab": {"atoms": 60, "thickness_A": 17.0, "surface_cell": {"a": 5.26, "b": 7.58, "gamma": 90.0}}}, "ground_state": {"method": "r²SCAN+U", "program": "dft", "energy_above_hull_meV_per_atom": 0, "magnetic_order": "ferromagnetic"}, "notes_on_the_results": {"notes": ["Those differ slightly, which adds to the error of any difference between the runs, and can by itself fail a check.", "In HSE06 the crystal and the slab may have their open shells in different states, so its band edges are less sure.", "In the slab's middle, the orbitals that have a U started from the crystal's own filling. Near its faces they went on from a thinner slab's, which had started from that too. The free atoms were slightly shaken. Some or all of the outer Ti ions ended in another filling than the crystal's. The outer ions' other fillings weren't searched, and one may lie lower."]}, "run_times": {"this_property": ["The learned potential PET-OMat, first guess at the structure, which DFT may not use (20 atoms): 18 s on 4 vCPUs (Intel Xeon).", "The learned potential PET-OMat, screening and relaxations of candidate slabs, 5 runs: from 71 s (at most 96 atoms, 1 face) to 2.8 min (at most 96 atoms, 11 faces) on 16 vCPUs, summing to 9.1 min.", "r²SCAN+U relaxation in a fixed cell, 7 runs (spin-polarised): from 39 s (20 atoms, 60 k-points, 5 steps) to 5.5 min (80 atoms, 6 k-points, cell with vacuum, 10 steps) on 16 vCPUs (AMD EPYC), summing to 17 min.", "r²SCAN+U single point, 3 runs (20 atoms, spin-polarised): from 19 s (60 k-points) to 29 s (4×4×4 k-mesh) on 4 vCPUs (AMD EPYC), summing to 73 s.", "r²SCAN+U single point, 9 runs (spin-polarised): from 17 s (20 atoms, 140 k-points) to 16 min (60 atoms, 110 k-points, cell with vacuum) on 16 vCPUs (AMD EPYC), summing to 22 min.", "r²SCAN+U single point with band energies (60 atoms, 12 k-points, bands at 29 k-points, spin-polarised, cell with vacuum): 3.5 min on 16 vCPUs (AMD EPYC).", "r²SCAN+U single point with band energies (20 atoms, 32 k-points, bands at 1 k-point, spin-polarised): 18 s on 4 vCPUs (AMD EPYC).", "HSE06 single point with band energies (20 atoms, 32 k-points, bands at 2 k-points, spin-polarised): 89 s on 16 vCPUs (Intel Xeon).", "HSE06 single point (40 atoms, 6 k-points, spin-polarised, cell with vacuum): 60 min on 16 vCPUs (AMD EPYC).", "r²SCAN+U single point (60 atoms, 16 k-points, spin-polarised, cell with vacuum): 46 min on 16 vCPUs (AMD EPYC).", "Together these used 42 vCPU-hours.", "These runs were for 4 cuts of its faces together."]}}